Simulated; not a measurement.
{"formula": "Mo2Sb2O11", "space_group": "R-3m", "property": "Seebeck coefficient against doping and temperature", "of": {"carriers": "holes"}, "method": {"name": "Boltzmann equation at a constant relaxation time, on HSE06's bands with spin–orbit coupling, as our own script fitted them to its levels and r²SCAN's", "program": "The DFT code and BoltzTraP2 26.3.1", "known_error": "In our only tests with gaps over 1 eV in r²SCAN, on three oxides and TiCoSb, whose gaps reach 2.2 eV, it fell short of all 14 measured coefficients, typically by a third. Our checks add no k-points between the lines that a note describes, so a value can occasionally be off by several times what they show, above all where many bands cross near an edge, as in a supercell."}, "notes": ["Each mass is that of one parabolic band with as many holes and the same conductivity or Seebeck coefficient.", "While one sign of carrier conducts, the coefficient depends on how the relaxation time changes with energy, and not on its length. The second set of values has scattering in proportion to the density of states, which in doped crystals missed measurements by more, nearly always falling short, and sometimes had the wrong sign.", "Doping only moves the Fermi level in the static crystal's bands, which is crude at 10²¹ per cm³. Phonon drag and polarons are left out, and whether the crystal can be so doped or so heated isn't calculated.", "The remaining notes are on the crystal's structure and ground state.", "The gap in r²SCAN+rVV10 is typically 20 to 30% too narrow, by our tests."], "caution": "Some of these results are doubtful; see the notes after them.", "structure": {"cell": {"a": 5.604, "c": 24.797}, "sites": [["Mo", "6c", 0, 0, 0.3858], ["Sb", "6c", 0, 0, 0.1273], ["O", "6c", 0, 0, 0.3174], ["O", "9d", 0.5, 0, 0.5], ["O", "18h", 0.1592, 0.8408, 0.0756]], "relaxed_in": "r²SCAN+rVV10", "starting_structure": "a calculated one from the Open Quantum Materials Database"}, "values": {"net_doping_per_cm3": [1e+18, 1e+19, 1e+20, 1e+21], "seebeck_coefficient_microvolt_per_K": {"300 K": [722, 524, 332, 176], "600 K": [818, 620, 422, 227], "900 K": [846, 648, 450, 251]}, "seebeck_coefficient_with_scattering_by_density_of_states_microvolt_per_K": {"300 K": [639, 441, 245, 90], "600 K": [766, 568, 372, 196], "900 K": [834, 635, 438, 249]}, "seebeck_coefficient_by_axis_microvolt_per_K": {"a": {"300 K": [721, 523, 331, 175], "600 K": [818, 619, 422, 227], "900 K": [846, 648, 450, 251]}, "c": {"300 K": [null, null, null, 214], "600 K": [834, 636, 436, 229], "900 K": [853, 654, 455, 254]}}, "conductivity_over_relaxation_time_1e18_per_ohm_m_s": {"300 K": [0.0078, 0.078, 0.77, 7.2], "600 K": [0.0067, 0.067, 0.66, 6.4], "900 K": [0.0059, 0.059, 0.59, 5.7]}, "conductivity_over_relaxation_time_by_axis_1e18_per_ohm_m_s": {"a": {"300 K": [0.012, 0.12, 1.1, 11], "600 K": [0.0099, 0.099, 0.98, 9.5], "900 K": [0.0087, 0.087, 0.87, 8.5]}, "c": {"300 K": [null, null, null, 0.31], "600 K": [0.00027, 0.0027, 0.027, 0.28], "900 K": [0.00024, 0.0024, 0.024, 0.24]}}, "fermi_level_below_the_valence_band_top_eV": {"300 K": [-0.15, -0.09, -0.03, 0.05], "600 K": [-0.36, -0.25, -0.13, 0.0], "900 K": [-0.6, -0.42, -0.24, -0.05]}, "conductivity_mass_in_electron_masses": {"300 K": [3.6, 3.6, 3.7, 3.9], "600 K": [4.2, 4.2, 4.2, 4.4], "900 K": [4.8, 4.8, 4.8, 4.9]}, "seebeck_mass_in_electron_masses": {"300 K": [5.9, 5.9, 6.1, 7.8], "600 K": [6.2, 6.2, 6.2, 6.1], "900 K": [5.1, 5.1, 5.1, 4.9]}, "highest_power_factor_over_relaxation_time_1e10_W_per_m_K2_s": {"300 K": 22, "600 K": 33, "900 K": 36}, "doping_at_that_power_factor_per_cm3": {"300 K": 1e+21, "600 K": 1e+21, "900 K": 1e+21}, "seebeck_coefficient_at_that_power_factor_microvolt_per_K": {"300 K": 176, "600 K": 227, "900 K": 251}, "gap_of_these_bands_eV": 3.86}, "ground_state": {"method": "r²SCAN+rVV10", "program": "dft", "energy_above_hull_meV_per_atom": 69, "magnetic_order": "none"}, "notes_on_the_results": {"notes": ["The bands are r²SCAN's, corrected by a fit to HSE06's own levels at 35 k-points. Near the edges the fit misses a point that is left out of it by about 2 meV, on average.", "The bands have a gap of 3.86 eV, against a gap of 2.82 eV in r²SCAN with spin–orbit coupling.", "Within 0.3 eV of their top, the valence bands have maxima at the zone-boundary point k = (0, 0, 1.5) (one valley) and at the zone-boundary point k = (0, 0, 1.5) (one valley, shared by 2 bands, 0.10 eV lower). Here k is in the reciprocal axes of the conventional cell. Valleys with a barrier of under 15 meV between them count as one. Where two bands cross, the interpolation can make the crossing look like a valley.", "The sums count the calculated bands' states within 1.2 eV of the band edges, with BoltzTraP2's limit on the Fermi function's argument (fd._FD_XMAX) set to 60. For the second set, our script finds the mean squared velocity at each energy in bins of 0.005 meV, on up to eight randomly shifted k-meshes.", "BoltzTraP2 interpolated the bands from 269 k-points that symmetry leaves distinct, and misses further points near the edges by about 1 meV. The crystal's lattice planes lie up to 8.3 Å apart, so each k-point near a band edge was put on a line of 16 across the zone, at right angles to those planes. As a check, the sums were repeated with lines of half as many, and with a Fourier series that is smoother from one line to the next, each time with other random shifts. That changes the given tables of Seebeck coefficients and conductivities by 2% or less, with a coefficient's size taken as at least 86 μV/K and at most 500. The values along an axis are null wherever it conducts under 2% as well as the best, since the fit's errors of a few meV can exceed the bands' own dispersion along it.", "The values without an axis are for grains of all orientations side by side. It can conduct under 5% as well along c as it does at best, so the coefficient there is of little use.", "The highest power factor is sought among the dopings of 10¹⁷ to 10²¹ per cm³ that give the coefficient the carriers' own sign, and leave the Fermi level within 0.5 eV of the gap. At 300, 600 and 900 K it is still rising at one of those limits."]}, "run_times": {"this_property": ["r²SCAN single point, 2 runs (15 atoms): 9 s (49 k-points) and 15 s (196 k-points) on 4 vCPUs (AMD EPYC).", "r²SCAN single point with band energies, 2 runs (15 atoms, 49 k-points): 8 s (bands at 8 k-points) and 11 s (bands at 35 k-points) on 4 vCPUs (AMD EPYC).", "r²SCAN+SOC single point with band energies, 6 runs (15 atoms, 49 k-points): from 7 s (bands at 5 k-points) to 38 s (bands at 109 k-points) on 16 vCPUs (Intel Xeon), summing to 1.7 min.", "Gaussian-process model of a hybrid's correction to the bands, 3 runs: 1 s each on 4 vCPUs (AMD EPYC), summing to 3 s.", "HSE06+SOC single point with band energies, 2 runs (15 atoms, 25 k-points, light settings): 2.0 min (bands at 12 k-points) and 4.0 min (bands at 18 k-points) on 16 vCPUs (Intel Xeon).", "r²SCAN+SOC single point with band energies, 2 runs (15 atoms, 49 k-points): 20 s (bands at 72 k-points) and 22 s (bands at 73 k-points) on 16 vCPUs (Intel Xeon).", "BoltzTraP2, band interpolation and Boltzmann transport, 3 runs (15 atoms, 11 bands): from 17 s (269 irreducible k-points) to 24 s (149 irreducible k-points) on 4 vCPUs (AMD EPYC), summing to 59 s.", "BoltzTraP2, band interpolation and search for valleys (15 atoms, 11 bands, 130 irreducible k-points): 3 s on 4 vCPUs (AMD EPYC).", "Together these used 2.3 vCPU-hours."]}}